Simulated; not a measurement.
{"formula": "Ta6Nb5Al", "space_group": "Immm", "property": "electric field gradients and quadrupole couplings", "method": {"name": "r²SCAN", "program": "dft", "known_error": "In our tests on 74 crystals, 83 quadrupole couplings of various elements lay typically 10% from the measured ones, and within 25% four times in five, though small ones can be far off."}, "notes": ["The gradients are for atoms at rest. Vzz is the tensor's principal value of largest size. A coupling is the size of eQVzz/h, for the isotope's tabulated quadrupole moment Q (Stone, IAEA, INDC(NDS)-0833, 2021). A site's number counts its element's sites in the structure's order.", "Spin–orbit coupling is left out, which can move the gradients at and beside Ta. In our tests it moved some heavy elements' by next to nothing, and Bi's in Bi₂Se₃ by over half."], "caution": "Some of these results are doubtful; see the notes after them.", "values": {"sites": {"Ta1": {"Vzz_1e21_V_per_m2": -10.6, "asymmetry": 0.54, "isotope": "181Ta", "quadrupole_coupling_size_MHz": 814, "highest_NQR_line_MHz": 169}, "Ta2": {"Vzz_1e21_V_per_m2": 6.4, "asymmetry": 0.63, "isotope": "181Ta", "quadrupole_coupling_size_MHz": 491, "highest_NQR_line_MHz": 101}, "Nb1": {"Vzz_1e21_V_per_m2": -2.94, "asymmetry": 0.84, "isotope": "93Nb", "quadrupole_coupling_size_MHz": 22.7, "highest_NQR_line_MHz": 3.57}, "Nb2": {"Vzz_1e21_V_per_m2": 3.45, "asymmetry": 0.76, "isotope": "93Nb", "quadrupole_coupling_size_MHz": 26.7, "highest_NQR_line_MHz": 4.23}, "Nb3": {"Vzz_1e21_V_per_m2": -2.36, "asymmetry": 0.36, "isotope": "93Nb", "quadrupole_coupling_size_MHz": 18.2, "highest_NQR_line_MHz": 3.01}, "Al": {"Vzz_1e21_V_per_m2": -0.33, "asymmetry": 0.91, "Vzz_axis": "along b", "isotope": "27Al", "quadrupole_coupling_size_MHz": 1.18, "highest_NQR_line_MHz": 0.316}}}, "structure": {"cell": {"a": 4.648, "b": 9.342, "c": 9.855}, "sites": [["Ta", "4g", 0, 0.2566, 0], ["Ta", "8l", 0, 0.2486, 0.3335], ["Nb", "2b", 0, 0.5, 0.5], ["Nb", "4i", 0, 0, 0.1686], ["Nb", "4j", 0.5, 0, 0.3297], ["Al", "2c", 0.5, 0.5, 0]], "relaxed_in": "r²SCAN", "starting_structure": "a calculated one from the Alexandria database"}, "ground_state": {"method": "r²SCAN", "program": "dft", "energy_above_hull_meV_per_atom": 61, "magnetic_order": "none"}, "notes_on_the_results": {"notes": ["By Löwdin's projections, Al's p orbital along the axis of Vzz holds 0.87 electrons, and the two across it 0.83 each on average. These counts move charge from anions to cations, so they compare only between sites with like neighbours, and to about 0.03 electron. In our tests an imbalance of under 0.2 electron followed the gradient poorly.", "At Ta1, Ta2, Nb1, Nb2 and Nb3, a coarser mesh of k-points may change the gradient by up to a quarter, or by 0.04 × 10²¹ V/m² where it is small.", "Where the asymmetry is near 1, Vzz's sign and axis say little."]}, "run_times": {"this_property": ["r²SCAN single point with electric field gradients, 2 runs (12 atoms): 9 s (432 k-points) and 19 s (1,029 k-points) on 16 vCPUs (AMD EPYC).", "r²SCAN single point (12 atoms, 432 k-points): 11 s on 16 vCPUs (AMD EPYC).", "Together these used 10 vCPU-minutes."]}}